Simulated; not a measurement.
{"formula": "BaAgScSe3", "space_group": "P2_1/m", "property": "lattice thermal conductivity", "of": {"temperature_K": 600}, "method": {"name": "the phonons' Boltzmann equation with three-phonon, four-phonon and isotope scattering, and wave-like tunnelling between branches, on forces from r²SCAN+rVV10", "program": "The DFT code, phono3py 4.13 and FourPhonon 1.3, with our own scripts for the force constants", "known_error": "In our tests near 300 K, some in PBEsol, crystals that were too anharmonic for this method or had imaginary modes came out at 0.3 to 4 times the measured value."}, "notes": ["The crystal is taken as perfectly ordered, and any mixing of its elements on one kind of site, as in a solid solution, would usually lower the conductivity, and greatly if their masses differ widely.", "An element's sites are numbered in the order in which the structure lists them.", "Wavevectors q are in the reciprocal axes of the conventional cell.", "The remaining notes are on the crystal's structure and ground state.", "r²SCAN+rVV10 puts Cu's and Ag's filled d levels too high, so such a compound's gap is typically 0.6 to 1.1 eV too narrow, and can close."], "caution": "Some of these results are doubtful; see the notes after them.", "structure": {"cell": {"a": 8.223, "b": 4.133, "c": 9.457, "beta": 107.6}, "sites": [["Ag", "2e", 0.0871, 0.25, 0.0933], ["Ba", "2e", 0.2249, 0.25, 0.7607], ["Sc", "2e", 0.6813, 0.25, 0.6533], ["Se", "2e", 0.1038, 0.25, 0.3732], ["Se", "2e", 0.544, 0.25, 0.3568], ["Se", "2e", 0.7278, 0.25, 0.9533]], "relaxed_in": "r²SCAN+rVV10", "starting_structure": "a calculated one from the Alexandria database"}, "values": {"conductivity_W_per_m_K": null}, "ground_state": {"method": "r²SCAN+rVV10", "program": "dft", "energy_above_hull_meV_per_atom": 0, "magnetic_order": "none"}, "notes_on_the_results": {"notes": ["The conductivity isn't settled, since at 600 K the calculated widths of its phonons are on average 8.2% of their frequencies, and we trust this perturbation theory only up to 8%. Without four-phonon scattering, whose calculated rates are unsure once they are so high, the mean width would be 5.4%. The fitted force constants give no imaginary phonon.", "The solution itself came to 0.77 W/(m K), as a mean over directions. That and the figures below may be far off, and count as no values. In our tests, crystals that were too anharmonic mostly came out at 0.4 to 0.9 times their measured conductivities, but CuI at 4 times. The force constants were fitted to the forces in 118 randomly displaced supercells, with Born charges found by perturbation theory with r²SCAN.", "By direction, the solution came to 0.59 W/(m K) along a, 1.04 along b and 0.68 along c, and its principal values are 0.59, 0.69 and 1.04. The lowest lies 4° from a.", "The heat capacity is 1.61 MJ/(m³ K). In displacements as large as classical thermal motion's, the cubic forces are 29% of the harmonic ones. The strongest bonds set that figure, which says little of a loosely held atom. Over all the modes, most of which carry little heat, the phonons' widths are on average 8.2% of their frequencies, and would be 5.4% without four-phonon scattering. Four-phonon collisions make 18% of the scattering of those that carry the heat.", "Half of the heat is carried by phonons below 28 cm⁻¹, and nine tenths below 120, in a spectrum that reaches 274. Half is carried by free paths of over 17 nm, in modes that hold 0.43% of the heat capacity. Half is carried by phonons that are faster than 2.1 km/s, and half by those that live longer than 8.0 ps. These medians follow whichever modes still carry the heat, so more scattering can raise them.", "By frequency, in steps of 20 cm⁻¹ from zero, the shares of the heat are 29, 42, 8, 4, 4, 4, 2, 1, 1 and 2%, with 4% above 200. By branch, counted from the lowest at each wavevector, the first 6 carry 29, 24, 21, 3, 1 and 1%, and the other 30 together 21%.", "These are the 8 modes with the largest shares of the heat on this mesh of 735 wavevectors, each with its number of equivalent wavevectors, its frequency, speed and lifetime, and their joint share: branch 3 at q = (0, 1/15, 0), ×2, 22 cm⁻¹, 4.0 km/s, 22 ps, 4.0%; branch 2 at q = (0, 0, 1/7), ×2, 12 cm⁻¹, 2.3 km/s, 60 ps, 3.4%; branch 1 at q = (0, 1/15, 0), ×2, 13 cm⁻¹, 2.3 km/s, 54 ps, 3.3%; branch 1 at q = (0, 0, 1/7), ×2, 10 cm⁻¹, 2.2 km/s, 57 ps, 3.1%; branch 3 at q = (0, 1/15, 1/7), ×4, 30 cm⁻¹, 3.7 km/s, 10 ps, 2.9%; branch 3 at q = (1/7, 0, −1/7), ×2, 25 cm⁻¹, 3.4 km/s, 19 ps, 2.7%; branch 1 at q = (1/7, 0, 0), ×2, 13 cm⁻¹, 2.1 km/s, 44 ps, 2.6%; branch 1 at q = (1/7, 1/15, 0), ×4, 15 cm⁻¹, 1.8 km/s, 33 ps, 2.1%. The modes nearest Γ also stand for the longer waves that the mesh misses, so their shares, and those of the lowest frequencies, depend on the mesh. The four-phonon rates are sampled at random, so the lifetime and share of a mode that is scattered mostly that way can be far off.", "It would be 18% higher without four-phonon scattering, the same with one isotope of each element, and the same by relaxation times, which treat every collision as resisting the flow. Tunnelling between modes gives 26% of it, or 0.20 W/(m K), which is left out of the shares of the heat above. Our own correction for the longest sound waves, which phono3py's mesh samples poorly, gives 12% of the conductivity. In grains of 100 nm, whose walls scatter every phonon, it is 0.64 W/(m K), or 83% as much. That includes 0.20 W/(m K) of tunnelling, which was calculated again with the walls' scattering added to the modes' widths. Of the heat in those grains, tunnelling aside, half is carried below 33 cm⁻¹ and nine tenths below 149, and the lowest three branches carry 67%. With tunnelling, the conductivity within such a grain is 0.48 W/(m K) along a, 0.89 along b and 0.54 along c. Tunnelling isn't calculated again for the mean values without four-phonon scattering and with one isotope of each element, but is held at 0.20 W/(m K).", "By the fitted force constants, the lowest optical mode at Γ is 43 cm⁻¹, moving the atoms mostly along a, with 39% of its kinetic energy on Ag, 32% on Se (18% on Se3) and 27% on Ba; and the lowest mode of the waves that double the cell, at q = (1/2, 0, 1/2), is 19 cm⁻¹, with 49% of its kinetic energy on Se (26% on Se3 and 16% on Se2), 31% on Ag and 11% on Ba. Under 40 cm⁻¹ the fit can be off by tens of cm⁻¹, and can hide a weak instability. A mode can be low because its atoms are heavy, so these shares needn't show which atom is held most loosely.", "At 600 K its phonons are strongly damped. Heat then also shifts their frequencies, which is left out, and can change the value by a third or more.", "A separate calculation of its harmonic spectrum, by frozen waves, found no imaginary mode at its own wavevectors."]}, "run_times": {"this_property": ["Drawing of randomly displaced supercells: 1 s on 4 vCPUs (Intel Xeon).", "r²SCAN+rVV10 single point, 122 runs: from 8 s (36 atoms, 8 k-points) to 65 s (60 atoms, 18 k-points) on 16 vCPUs, summing to 38 min.", "r²SCAN DFPT permittivity and Born charges with their ground state (12 atoms, 80 k-points, further k-points of its own for the field's response): 78 s on 16 vCPUs (AMD EPYC).", "phono3py and FourPhonon, phonon Boltzmann transport with three-phonon scattering and randomly sampled four-phonon processes, after a fit of force constants to given forces (12 atoms, 735 three-phonon q-points): 4.3 min on 16 vCPUs (Intel Xeon).", "Together these used 12 vCPU-hours."]}}